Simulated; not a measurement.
{"formula": "Cu2ZnSnS4", "space_group": "Pmn2_1", "property": "Seebeck coefficient against doping and temperature", "of": {"carriers": "holes"}, "method": {"name": "Boltzmann equation at a constant relaxation time, on r²SCAN's bands with spin–orbit coupling", "program": "The DFT code and BoltzTraP2 26.3.1", "known_error": "In our tests on 18 doped crystals with gaps under 1 eV in r²SCAN, it missed 76 measured coefficients by 24 μV/K in the median, and nine in ten by under 100."}, "notes": ["BoltzTraP2 interpolated the bands from 123 k-points that symmetry leaves distinct, and misses further points near the edges by about 2 meV.", "The undoped values hang on the gap, and the coefficient above all on the assumption that electrons and holes have the same relaxation time. At 300 K they hold only for a perfect crystal, since a real one's defects can outnumber so few carriers.", "Each mass is that of one parabolic band with as many holes and the same conductivity or Seebeck coefficient. Those are of the holes alone, and count the undoped crystal's own among them.", "The values without an axis are for grains of all orientations side by side.", "While one sign of carrier conducts, the coefficient depends on how the relaxation time changes with energy, and not on its length. The second set of values has scattering in proportion to the density of states, which in doped crystals missed measurements by more, nearly always falling short, and sometimes had the wrong sign.", "Doping only moves the Fermi level in the static crystal's bands, which is crude at 10²¹ per cm³. Phonon drag and polarons are left out, and whether the crystal can be so doped or so heated isn't calculated.", "The remaining notes are on the crystal's structure and ground state.", "A real form can lie above another if it is made at high pressure or temperature. DFT can also misrank two forms, as r²SCAN puts rutile above anatase, and hcp Co above bcc.", "r²SCAN puts Cu's and Ag's filled d levels too high, so such a compound's gap is typically 0.6 to 1.1 eV too narrow, and can close."], "caution": "Some of these results are doubtful; see the notes after them.", "values": {"net_doping_per_cm3": [1e+18, 1e+19, 1e+20, 1e+21], "seebeck_coefficient_microvolt_per_K": {"300 K": [507, 313, 146, 70], "600 K": [20, 424, 259, 121], "900 K": [-153, 105, 318, 160]}, "seebeck_coefficient_with_scattering_by_density_of_states_microvolt_per_K": {"300 K": [426, 237, 78, 32], "600 K": [-366, 14, 157, 54], "900 K": [-214, -265, 23, 77]}, "seebeck_coefficient_by_axis_microvolt_per_K": {"a": {"300 K": [492, 297, 131, 62], "600 K": [164, 410, 238, 109], "900 K": [-100, 185, 302, 148]}, "b": {"300 K": [543, 348, 172, 74], "600 K": [-111, 435, 280, 128], "900 K": [-189, 24, 328, 167]}, "c": {"300 K": [545, 350, 177, 81], "600 K": [-93, 449, 292, 134], "900 K": [-183, 49, 340, 174]}}, "conductivity_over_relaxation_time_1e18_per_ohm_m_s": {"300 K": [0.03, 0.3, 2.5, 18], "600 K": [0.062, 0.23, 2.1, 18], "900 K": [0.51, 0.4, 1.9, 16]}, "conductivity_over_relaxation_time_by_axis_1e18_per_ohm_m_s": {"a": {"300 K": [0.064, 0.62, 4.8, 27], "600 K": [0.085, 0.41, 3.7, 26], "900 K": [0.58, 0.54, 3.0, 23]}, "b": {"300 K": [0.011, 0.11, 1.1, 11], "600 K": [0.043, 0.11, 1.1, 10], "900 K": [0.4, 0.27, 1.0, 9.5]}, "c": {"300 K": [0.016, 0.16, 1.6, 17], "600 K": [0.059, 0.16, 1.6, 16], "900 K": [0.56, 0.39, 1.6, 15]}}, "undoped_seebeck_coefficient_microvolt_per_K": {"300 K": -473, "600 K": -252, "900 K": -172}, "undoped_seebeck_coefficient_with_scattering_by_density_of_states_microvolt_per_K": {"300 K": -643, "600 K": -314, "900 K": -206}, "undoped_seebeck_coefficient_by_axis_microvolt_per_K": {"a": {"300 K": -276, "600 K": -169, "900 K": -127}, "b": {"300 K": -599, "600 K": -302, "900 K": -200}, "c": {"300 K": -597, "600 K": -299, "900 K": -196}}, "undoped_conductivity_over_relaxation_time_1e18_per_ohm_m_s": {"300 K": 0.00076, "600 K": 0.091, "900 K": 0.55}, "undoped_conductivity_over_relaxation_time_by_axis_1e18_per_ohm_m_s": {"a": {"300 K": 0.00088, "600 K": 0.1, "900 K": 0.61}, "b": {"300 K": 0.0006, "600 K": 0.073, "900 K": 0.43}, "c": {"300 K": 0.00079, "600 K": 0.099, "900 K": 0.6}}, "undoped_carriers_of_each_sign_per_cm3": {"300 K": 3400000000000000.0, "600 K": 5.2e+17, "900 K": 4.1e+18}, "fermi_level_below_the_valence_band_top_eV": {"300 K": [-0.09, -0.03, 0.05, 0.2], "600 K": [-0.24, -0.13, 0.0, 0.18], "900 K": [-0.32, -0.25, -0.08, 0.15]}, "conductivity_mass_in_electron_masses": {"300 K": [0.92, 0.95, 1.1, 1.5], "600 K": [1.3, 1.3, 1.3, 1.6], "900 K": [1.5, 1.5, 1.5, 1.8]}, "seebeck_mass_in_electron_masses": {"300 K": [1.1, 1.1, 1.3, 2.4], "600 K": [1.6, 1.6, 1.7, 2.3], "900 K": [1.9, 1.9, 2.0, 2.2]}, "highest_power_factor_over_relaxation_time_1e10_W_per_m_K2_s": {"300 K": 9.1, "600 K": 26, "900 K": 41}, "doping_at_that_power_factor_per_cm3": {"300 K": 1e+21, "600 K": 1e+21, "900 K": 1e+21}, "seebeck_coefficient_at_that_power_factor_microvolt_per_K": {"300 K": 70, "600 K": 121, "900 K": 160}, "with_a_coefficient_of_at_least_100_microvolt_per_K": {"highest_power_factor_over_relaxation_time_1e10_W_per_m_K2_s": {"300 K": 6.3}, "doping_at_that_power_factor_per_cm3": {"300 K": 3e+20}, "seebeck_coefficient_at_that_power_factor_microvolt_per_K": {"300 K": 101}}, "gap_of_these_bands_eV": 0.39}, "structure": {"cell": {"a": 7.607, "b": 6.615, "c": 6.304}, "sites": [["Cu", "4b", 0.2508, 0.1683, 0], ["Zn", "2a", 0, 0.3341, 0.4953], ["Sn", "2a", 0, 0.664, 0.9957], ["S", "2a", 0, 0.3177, 0.867], ["S", "2a", 0, 0.671, 0.383], ["S", "4b", 0.2432, 0.1554, 0.3628]], "relaxed_in": "r²SCAN", "starting_structure": "a calculated one from the Materials Project"}, "ground_state": {"method": "r²SCAN", "program": "dft", "energy_above_hull_meV_per_atom": 10, "magnetic_order": "none"}, "notes_on_the_results": {"notes": ["The undoped crystal's own electrons and holes change the coefficient by 10 μV/K or more up to 10¹⁹ per cm³ at 600 K and up to 10²⁰ at 900 K, and the second set's often at heavier doping and lower temperature too. Those values, of which some even have their sign reversed, hang on the gap, and on giving electrons and holes the same relaxation time. r²SCAN usually makes a gap too narrow. HSE06 gives these bands a gap of 1.22 eV.", "The bands have a gap of 0.39 eV, against a gap of 0.39 eV without spin–orbit coupling.", "Within 0.3 eV of their top, the valence bands have maxima at Γ (one valley), at Γ (one valley, 0.12 eV lower) and at Γ (one valley, 0.17 eV lower).", "The highest power factor is sought among the dopings of 10¹⁷ to 10²¹ per cm³ that give the coefficient the carriers' own sign, and leave the Fermi level within 0.5 eV of the gap. At 300, 600 and 900 K it is still rising at one of those limits. At 300 K its coefficient is under 100 μV/K in size, so the carriers' own conduction of heat would leave a poor thermoelectric.", "The remaining notes are on the crystal's structure and ground state.", "Another structure of this formula, a measured one (COD 4328658) in space group I-4, lies 8 meV per atom below the crystal."]}, "run_times": {"this_property": ["r²SCAN+SOC single point with band energies, 4 runs (16 atoms, 72 k-points): from 32 s (bands at 9 k-points) to 1.9 min (bands at 72 k-points) on 16 vCPUs (AMD EPYC), summing to 4.3 min.", "BoltzTraP2, band interpolation and Boltzmann transport (16 atoms, 20 bands, 123 irreducible k-points): 9 s on 4 vCPUs (Intel Xeon).", "BoltzTraP2, band interpolation and search for valleys (16 atoms, 20 bands, 123 irreducible k-points): 6 s on 4 vCPUs (Intel Xeon).", "Together these used 70 vCPU-minutes."]}}